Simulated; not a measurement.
{"material": "TaPd₂ on β-Ga₂O₃(100)", "family": "contacts to zinc oxide and gallium oxide", "design": {"semiconductor": "beta-Ga2O3", "face": "(100)", "contact": "TaPd2"}, "name": "TaPd₂ on β-Ga₂O₃(100)", "semiconductor": "beta-Ga2O3", "semiconductor_face": "(100)", "contact": "TaPd2", "contact_structure": "relaxed from COD 1523675", "contact_space_group": "Immm", "spin": "none, so any magnetic order is left out", "terminating_element": null, "segregated_element": null, "method": "Periodic cells of alternating semiconductor and contact, each with two interfaces and its own orientation of the contact, which takes the strain. The learned potential PET-MAD chose each cell's endings and arrangement. The DFT code then relaxed all but the semiconductor's middle in r²SCAN (PAW, 480 eV). A barrier joins r²SCAN's Fermi level to the bulk's HSE06 band edges through the electrostatic potential in that middle. It and the interface energy are means of the cell's two interfaces. The interface energy is against the bulk semiconductor and the strained contact, whose strain energy is the learned potential's, at the chemical potentials given, which are in the middle of any range that is left free, and against the pure element for any added atoms. That with no reservoir has each cell at the potentials that favour it least, of those that the two crystals allow. A relaxation has settled once its forces are under 0.12 eV/Å and the next step promises under 0.03 eV, or once they are under 0.35 eV/Å and two steps have gained under 0.03 eV.", "check_against_measurements": {"summary": "This method failed its comparison with measurements on such contacts. Against published electron barriers of 28 contacts on ZnO and β-Ga₂O₃, it was 0.57 eV off (root mean square), and 0.28 eV too low on average. The difference between two contacts was 0.75 eV off, which is worse than the 0.25 eV of predicting none, as it makes barriers vary with the metal far more than measured ones do. Compounds and interface energies are unchecked. That comparison came before the search was made to favour stoichiometric faces, and a rerun of most of its cases was still worse than predicting none. The calculated gaps of ZnO and β-Ga₂O₃ are only 2.50 and 4.19 eV, against a measured 3.35 (as quoted in Allen's thesis, University of Canterbury, 2008) and 4.88 (as quoted by Mock et al., Physical Review B 96, 245205, 2017), so hole barriers are probably too low. So these values are this method's, and aren't known to be a real contact's.", "properties": {}}, "notes": ["every interface is clean and at 0 K; the search lets the outer 3 to 4 Å of each crystal mix, which for a reactive metal can take up most or all of the contact, as that may be only 11 Å thick", "the search is short and can miss the lowest arrangement, and the barriers have no image lowering or band bending", "the k-mesh is shifted to leave out the zone's centre, so states at a band's very edge aren't sampled; a negative barrier means that the Fermi level lies in the band, and its size is rough", "in choosing the cells, any more or less O than a stoichiometric face has was priced at whichever end of the semiconductor's range of chemical potentials favours it least"], "caution": "Some of these results are doubtful; see the notes after them.", "electron_barrier_eV": 0.27, "hole_barrier_eV": 3.91, "hse06_band_gap_eV": 4.19, "interface_energy_J_per_m2": 0.28, "interface_energy_with_no_reservoir_J_per_m2": 1.06, "values_are": "means over the cells", "cells_without_a_result": 0, "barrier_standard_error_eV": 0.23, "barrier_standard_error_is": "from these cells' scatter", "chemical_potentials_against_the_elements_eV": {"Ga": -2.61, "O": -1.74, "Ta": -0.7, "Pd": -0.35}, "cells": [{"contact_face": "(011)", "contact_strains_percent": [0.8, -1.7], "area_angstrom2": 52.9, "formula": "Ga54O84Pd32Ta17", "electron_barrier_eV": 0.5, "hole_barrier_eV": 3.69, "interface_energy_J_per_m2": 0.13, "rough_electron_barriers_at_the_semiconductors_upper_and_lower_faces_from_the_field_in_its_middle_eV": [0.62, 0.38], "k_mesh": [6, 4, 1], "largest_force_eV_per_angstrom": 0.055, "relaxation_settled": true, "thickest_mixed_layer_angstrom": 1.8, "contact_atoms": 49, "contact_atoms_over_3.6_angstrom_from_the_semiconductors": 25, "structure_from_the_learned_potential": {"lattice_angstrom": [[0.0, 5.808, 0.0], [-9.115, 0.0, 0.0], [0.612, 1.83, 42.574]], "species": ["Pd", "Pd", "Pd", "Pd", "Pd", "Pd", "Pd", "Pd", "Ga", "Ga", "Ta", "O", "Ta", "Ta", "O", "O", "Ga", "O", "O", "O", "O", "O", "O", "O", "Ga", "Ga", "O", "O", "Ga", "Ga", "Ga", "Ga", "O", "O", "O", "O", "O", "O", "Ga", "Ga", "Ga", "Ga", "Ga", "Ga", "O", "O", "O", "O", "O", "O", "O", "O", "O", "O", "O", "O", "Ga", "Ga", "Ga", "Ga", "Ga", "Ga", "O", "O", "O", "O", "O", "O", "Ga", "Ga", "Ga", "Ga", "Ga", "Ga", "O", "O", "O", "O", "O", "O", "O", "O", "O", "O", "O", "O", "Ga", "Ga", "Ga", "Ga", "Ga", "Ga", "O", "O", "O", "O", "O", "O", "Ga", "Ga", "Ga", "Ga", "Ga", "Ga", "O", "O", "O", "O", "O", "O", "O", "O", "O", "O", "O", "O", "Ga", "Ga", "Ga", "Ga", "Ga", "Ga", "O", "O", "O", "O", "O", "O", "Ga", "Ga", "Ga", "O", "Ga", "O", "Ga", "Ga", "O", "O", "O", "O", "O", "O", "O", "O", "O", "O", "Ga", "Ta", "Ta", "Ga", "Ga", "Pd", "Pd", "Pd", "Pd", "Pd", "Pd", "Pd", "Pd", "Ta", "Ta", "Ta", "Ta", "Pd", "Pd", "Pd", "Pd", "Pd", "Pd", "Pd", "Pd", "Ta", "Ta", "Ta", "Ta", "Pd", "Pd", "Pd", "Pd", "Pd", "Pd", "Pd", "Pd", "Ta", "Ta", "Ta", "Ta"], "cartesian_positions_angstrom": [[-0.586, 5.051, -16.929], [-0.618, 2.258, -16.901], [-5.097, 0.697, -16.836], [-5.138, 3.718, -16.798], [-7.644, 0.733, -15.77], [-7.684, 3.617, -15.741], [-3.133, 2.242, -15.586], [-3.024, 5.022, -15.548], [-0.994, 0.721, -15.006], [-5.75, 2.163, -14.848], [-0.934, 3.556, -14.486], [-0.093, 5.344, -13.566], [-7.512, 4.432, -13.248], [-4.338, 4.469, -13.25], [-5.997, 5.584, -13.267], [-5.947, 3.056, -12.983], [-2.113, 1.429, -12.947], [-9.01, 3.006, -12.866], [-3.08, 3.046, -12.714], [-3.292, 0.049, -12.695], [-7.566, 4.343, -11.164], [-1.518, 1.493, -11.112], [-4.619, 4.308, -11.058], [-7.592, 1.677, -10.96], [-0.032, 2.857, -10.883], [-6.057, 2.812, -10.85], [-4.532, 1.703, -10.858], [-1.512, 4.118, -10.845], [-3.079, 3.0, -10.712], [-7.58, 0.082, -10.032], [-1.507, 5.742, -10.014], [-4.554, 0.081, -10.014], [-9.095, 0.044, -9.023], [-3.03, 0.03, -9.01], [-6.079, 0.043, -9.005], [-9.11, 2.874, -8.941], [-6.086, 2.971, -8.924], [-3.045, 2.895, -8.844], [-7.603, 2.93, -7.869], [-1.493, 2.931, -7.844], [-4.588, 2.931, -7.826], [-9.107, 5.755, -7.038], [-3.036, 5.746, -7.04], [-6.083, 5.743, -7.034], [-1.505, 4.55, -7.009], [-7.603, 4.536, -6.996], [-4.56, 4.547, -6.985], [-7.593, 1.343, -6.903], [-1.508, 1.339, -6.897], [-4.569, 1.334, -6.896], [-3.037, 0.152, -5.069], [0.004, 0.154, -5.064], [-6.081, 0.153, -5.064], [-3.038, 2.77, -4.931], [0.0, 2.77, -4.931], [-6.076, 2.77, -4.931], [-1.519, 1.561, -4.864], [-7.596, 1.561, -4.864], [-4.557, 1.561, -4.864], [-3.038, 4.38, -4.054], [0.0, 4.38, -4.054], [-6.076, 4.38, -4.054], [-1.519, 4.423, -3.02], [-7.596, 4.423, -3.02], [-4.557, 4.423, -3.02], [-1.519, 1.426, -2.931], [-7.596, 1.426, -2.931], [-4.557, 1.426, -2.931], [0.0, 1.469, -1.897], [-6.076, 1.469, -1.897], [-3.038, 1.469, -1.897], [-1.519, 4.288, -1.087], [-7.596, 4.288, -1.087], [-4.557, 4.288, -1.087], [0.0, 3.079, -1.02], [-6.076, 3.079, -1.02], [-3.038, 3.079, -1.02], [0.0, 5.69, -0.913], [-6.076, 5.69, -0.913], [-3.038, 5.69, -0.913], [-1.519, 4.504, 0.913], [-7.596, 4.504, 0.913], [-4.557, 4.504, 0.913], [-1.519, 1.308, 1.02], [-7.596, 1.308, 1.02], [-4.557, 1.308, 1.02], [0.0, 0.099, 1.087], [-6.076, 0.099, 1.087], [-3.038, 0.099, 1.087], [-1.519, 2.918, 1.897], [-7.596, 2.918, 1.897], [-4.557, 2.918, 1.897], [0.0, 2.961, 2.931], [-6.076, 2.961, 2.931], [-3.038, 2.961, 2.931], [0.0, 5.772, 3.02], [-6.076, 5.772, 3.02], [-3.038, 5.772, 3.02], [-7.596, 0.006, 4.054], [-4.557, 0.006, 4.054], [-1.519, 0.006, 4.054], [0.0, 2.826, 4.864], [-6.076, 2.826, 4.864], [-3.038, 2.826, 4.864], [-7.596, 1.616, 4.931], [-4.557, 1.616, 4.931], [-1.519, 1.616, 4.931], [-7.592, 4.233, 5.06], [-4.558, 4.234, 5.064], [-1.522, 4.232, 5.059], [0.002, 3.05, 6.885], [-3.036, 3.044, 6.901], [-6.078, 3.047, 6.903], [-3.029, 5.656, 6.991], [-0.0, 5.662, 6.988], [-6.086, 5.659, 7.0], [-4.558, 4.459, 7.028], [-7.601, 4.453, 7.03], [-1.515, 4.45, 7.03], [-0.001, 1.466, 7.849], [-3.033, 1.456, 7.862], [-6.085, 1.462, 7.867], [-4.558, 1.404, 8.912], [-1.509, 1.484, 8.916], [-7.611, 1.498, 8.921], [-4.55, 4.338, 8.98], [-1.493, 4.34, 8.995], [-7.618, 4.358, 8.999], [-6.077, 4.328, 9.975], [-3.027, 4.29, 9.984], [-9.113, 4.515, 10.024], [-6.092, 2.726, 10.856], [-4.575, 1.584, 10.823], [-3.031, 2.684, 10.869], [-1.526, 1.491, 10.849], [-7.611, 1.548, 10.855], [0.001, 0.304, 10.957], [-6.092, 0.087, 11.021], [-2.983, 0.023, 11.044], [-0.016, 2.931, 11.153], [-7.51, 4.438, 12.794], [-4.591, 4.462, 12.773], [-4.536, 1.17, 12.777], [-1.799, 4.186, 12.912], [-7.261, 1.449, 12.891], [-1.835, 1.333, 12.901], [-9.089, 3.493, 13.023], [-6.148, 5.652, 13.112], [-3.048, 5.637, 13.158], [-2.34, 2.713, 14.125], [-6.784, 2.56, 14.414], [-4.706, 4.04, 15.051], [-4.69, 1.128, 15.129], [-0.126, 5.52, 15.286], [-0.095, 2.614, 15.32], [-2.647, 5.479, 16.267], [-7.13, 4.119, 16.4], [-7.155, 1.091, 16.434], [-2.662, 2.566, 16.475], [-5.136, 2.61, 17.518], [-0.586, 4.038, 17.546], [-5.063, 5.504, 17.493], [-0.593, 1.104, 17.598], [-7.682, 2.592, 18.699], [-3.095, 4.058, 18.711], [-7.666, 5.477, 18.732], [-3.103, 1.12, 18.722], [-1.057, 2.587, 19.888], [-5.601, 4.038, 19.842], [-1.056, 5.482, 19.904], [-5.612, 1.134, 19.841], [-3.583, 2.585, 21.036], [-8.139, 4.028, 21.037], [-3.584, 5.487, 21.055], [-8.139, 1.129, 21.036], [-6.102, 2.58, 22.176], [-1.565, 4.033, 22.242], [-6.104, 5.481, 22.187], [-1.556, 1.131, 22.239], [-8.602, 2.581, 23.368], [-4.065, 4.044, 23.398], [-8.607, 5.471, 23.346], [-4.062, 1.14, 23.378], [-2.046, 2.591, 24.561], [-6.552, 3.999, 24.493], [-2.076, 5.496, 24.588], [-6.562, 1.093, 24.494]]}, "structure_relaxed_in_r2scan": {"lattice_angstrom": [[0.0, 5.808, 0.0], [-9.115, 0.0, 0.0], [0.587, 1.89, 42.472]], "species": ["Pd", "Pd", "Pd", "Pd", "Pd", "Pd", "Pd", "Pd", "Ga", "Ga", "Ta", "O", "Ta", "Ta", "O", "O", "Ga", "O", "O", "O", "O", "O", "O", "O", "Ga", "Ga", "O", "O", "Ga", "Ga", "Ga", "Ga", "O", "O", "O", "O", "O", "O", "Ga", "Ga", "Ga", "Ga", "Ga", "Ga", "O", "O", "O", "O", "O", "O", "O", "O", "O", "O", "O", "O", "Ga", "Ga", "Ga", "Ga", "Ga", "Ga", "O", "O", "O", "O", "O", "O", "Ga", "Ga", "Ga", "Ga", "Ga", "Ga", "O", "O", "O", "O", "O", "O", "O", "O", "O", "O", "O", "O", "Ga", "Ga", "Ga", "Ga", "Ga", "Ga", "O", "O", "O", "O", "O", "O", "Ga", "Ga", "Ga", "Ga", "Ga", "Ga", "O", "O", "O", "O", "O", "O", "O", "O", "O", "O", "O", "O", "Ga", "Ga", "Ga", "Ga", "Ga", "Ga", "O", "O", "O", "O", "O", "O", "Ga", "Ga", "Ga", "O", "Ga", "O", "Ga", "Ga", "O", "O", "O", "O", "O", "O", "O", "O", "O", "O", "Ga", "Ta", "Ta", "Ga", "Ga", "Pd", "Pd", "Pd", "Pd", "Pd", "Pd", "Pd", "Pd", "Ta", "Ta", "Ta", "Ta", "Pd", "Pd", "Pd", "Pd", "Pd", "Pd", "Pd", "Pd", "Ta", "Ta", "Ta", "Ta", "Pd", "Pd", "Pd", "Pd", "Pd", "Pd", "Pd", "Pd", "Ta", "Ta", "Ta", "Ta"], "cartesian_positions_angstrom": [[-0.607, 4.977, -16.899], [-0.639, 2.232, -16.854], [-5.157, 0.616, -16.777], [-5.173, 3.646, -16.785], [-7.733, 0.736, -15.694], [-7.71, 3.615, -15.701], [-3.185, 2.197, -15.57], [-3.086, 4.93, -15.548], [-1.164, 0.662, -15.028], [-5.807, 2.137, -14.823], [-0.941, 3.477, -14.458], [-0.096, 5.392, -13.574], [-7.559, 4.529, -13.226], [-4.33, 4.504, -13.271], [-5.971, 5.605, -13.216], [-5.947, 3.088, -12.986], [-2.17, 1.417, -12.913], [-8.977, 3.033, -12.831], [-3.086, 3.066, -12.683], [-3.278, 0.01, -12.54], [-7.567, 4.333, -11.105], [-1.512, 1.526, -11.064], [-4.634, 4.279, -10.956], [-7.584, 1.674, -10.924], [-0.018, 2.87, -10.882], [-6.055, 2.834, -10.875], [-4.539, 1.711, -10.812], [-1.497, 4.13, -10.789], [-3.085, 3.022, -10.709], [-7.573, 0.08, -10.005], [-1.508, 5.77, -10.005], [-4.551, 0.079, -10.011], [-9.094, 0.045, -8.988], [-3.028, 0.042, -8.978], [-6.073, 0.046, -8.967], [-9.105, 2.881, -8.91], [-6.092, 2.961, -8.896], [-3.04, 2.905, -8.821], [-7.599, 2.932, -7.859], [-1.49, 2.939, -7.841], [-4.589, 2.932, -7.834], [-9.106, 5.755, -7.035], [-3.035, 5.744, -7.039], [-6.078, 5.738, -7.031], [-1.504, 4.548, -6.967], [-7.602, 4.535, -6.959], [-4.557, 4.541, -6.951], [-7.593, 1.342, -6.873], [-1.508, 1.342, -6.874], [-4.565, 1.337, -6.871], [-3.035, 0.161, -5.04], [0.002, 0.164, -5.033], [-6.079, 0.162, -5.035], [-3.038, 2.77, -4.931], [0.0, 2.77, -4.931], [-6.076, 2.77, -4.931], [-1.519, 1.561, -4.864], [-7.596, 1.561, -4.864], [-4.557, 1.561, -4.864], [-3.038, 4.38, -4.054], [0.0, 4.38, -4.054], [-6.076, 4.38, -4.054], [-1.519, 4.423, -3.02], [-7.596, 4.423, -3.02], [-4.557, 4.423, -3.02], [-1.519, 1.426, -2.931], [-7.596, 1.426, -2.931], [-4.557, 1.426, -2.931], [0.0, 1.469, -1.897], [-6.076, 1.469, -1.897], [-3.038, 1.469, -1.897], [-1.519, 4.288, -1.087], [-7.596, 4.288, -1.087], [-4.557, 4.288, -1.087], [0.0, 3.079, -1.02], [-6.076, 3.079, -1.02], [-3.038, 3.079, -1.02], [0.0, 5.69, -0.913], [-6.076, 5.69, -0.913], [-3.038, 5.69, -0.913], [-1.519, 4.504, 0.913], [-7.596, 4.504, 0.913], [-4.557, 4.504, 0.913], [-1.519, 1.308, 1.02], [-7.596, 1.308, 1.02], [-4.557, 1.308, 1.02], [0.0, 0.099, 1.087], [-6.076, 0.099, 1.087], [-3.038, 0.099, 1.087], [-1.519, 2.918, 1.897], [-7.596, 2.918, 1.897], [-4.557, 2.918, 1.897], [0.0, 2.961, 2.931], [-6.076, 2.961, 2.931], [-3.038, 2.961, 2.931], [0.0, 5.772, 3.02], [-6.076, 5.772, 3.02], [-3.038, 5.772, 3.02], [-7.596, 0.006, 4.054], [-4.557, 0.006, 4.054], [-1.519, 0.006, 4.054], [0.0, 2.826, 4.864], [-6.076, 2.826, 4.864], [-3.038, 2.826, 4.864], [-7.596, 1.616, 4.931], [-4.557, 1.616, 4.931], [-1.519, 1.616, 4.931], [-7.593, 4.224, 5.029], [-4.557, 4.226, 5.034], [-1.518, 4.223, 5.03], [0.005, 3.049, 6.865], [-3.03, 3.047, 6.875], [-6.077, 3.05, 6.877], [-3.022, 5.66, 6.954], [0.006, 5.664, 6.949], [-6.083, 5.663, 6.961], [-4.552, 4.464, 7.026], [-7.596, 4.453, 7.031], [-1.508, 4.451, 7.032], [0.003, 1.458, 7.85], [-3.027, 1.454, 7.858], [-6.083, 1.46, 7.863], [-4.554, 1.408, 8.878], [-1.506, 1.487, 8.893], [-7.606, 1.5, 8.898], [-4.545, 4.341, 8.949], [-1.484, 4.341, 8.974], [-7.61, 4.36, 8.977], [-6.067, 4.326, 9.97], [-3.024, 4.299, 9.978], [-9.106, 4.494, 10.024], [-6.071, 2.716, 10.814], [-4.556, 1.552, 10.82], [-3.03, 2.685, 10.823], [-1.54, 1.468, 10.86], [-7.59, 1.533, 10.864], [0.006, 0.304, 10.906], [-6.083, 0.091, 10.982], [-3.003, 0.049, 10.982], [-0.001, 2.915, 11.128], [-7.554, 4.507, 12.791], [-4.585, 4.47, 12.757], [-4.532, 1.152, 12.747], [-1.772, 4.229, 12.876], [-7.24, 1.466, 12.862], [-1.851, 1.326, 12.856], [-9.066, 3.462, 13.016], [-6.145, 5.652, 13.12], [-3.045, 5.627, 13.199], [-2.279, 2.72, 14.119], [-6.773, 2.517, 14.444], [-4.711, 4.002, 14.996], [-4.688, 1.135, 15.088], [-0.122, 5.499, 15.28], [-0.078, 2.585, 15.302], [-2.656, 5.464, 16.23], [-7.146, 4.076, 16.371], [-7.168, 1.059, 16.413], [-2.659, 2.55, 16.445], [-5.165, 2.603, 17.459], [-0.625, 4.041, 17.465], [-5.089, 5.491, 17.432], [-0.637, 1.094, 17.529], [-7.711, 2.577, 18.668], [-3.114, 4.045, 18.688], [-7.7, 5.457, 18.688], [-3.127, 1.107, 18.691], [-1.079, 2.574, 19.84], [-5.623, 4.016, 19.804], [-1.08, 5.475, 19.875], [-5.637, 1.123, 19.807], [-3.612, 2.571, 20.994], [-8.17, 4.014, 20.987], [-3.625, 5.473, 20.998], [-8.166, 1.118, 20.983], [-6.142, 2.568, 22.129], [-1.603, 4.015, 22.175], [-6.141, 5.47, 22.13], [-1.586, 1.131, 22.184], [-8.634, 2.585, 23.323], [-4.108, 4.018, 23.343], [-8.647, 5.464, 23.272], [-4.097, 1.127, 23.321], [-2.09, 2.573, 24.543], [-6.594, 4.011, 24.482], [-2.102, 5.469, 24.488], [-6.587, 1.108, 24.472]]}}, {"contact_face": "(011)", "contact_strains_percent": [5.6, -6.2], "area_angstrom2": 52.9, "formula": "Ga51O78Pd31Ta18", "electron_barrier_eV": 0.05, "hole_barrier_eV": 4.14, "interface_energy_J_per_m2": 0.44, "rough_electron_barriers_at_the_semiconductors_upper_and_lower_faces_from_the_field_in_its_middle_eV": [-0.33, 0.42], "k_mesh": [4, 4, 1], "largest_force_eV_per_angstrom": 0.092, "relaxation_settled": true, "thickest_mixed_layer_angstrom": 2.2, "contact_atoms": 49, "contact_atoms_over_3.6_angstrom_from_the_semiconductors": 24, "structure_from_the_learned_potential": {"lattice_angstrom": [[3.038, 5.808, 0.0], [-6.077, 5.808, 0.0], [1.382, -3.937, 40.897]], "species": ["Pd", "Pd", "Pd", "Pd", "Pd", "Ga", "Pd", "Pd", "Ga", "Ga", "Ta", "Ta", "Ta", "O", "O", "O", "O", "O", "O", "O", "O", "O", "O", "O", "O", "Ga", "Ga", "Ga", "Ga", "Ga", "Ga", "O", "O", "O", "O", "O", "O", "Ga", "Ga", "Ga", "Ga", "Ga", "Ga", "O", "O", "O", "O", "O", "O", "O", "O", "O", "O", "O", "O", "Ga", "Ga", "Ga", "Ga", "Ga", "Ga", "O", "O", "O", "O", "O", "O", "Ga", "Ga", "Ga", "Ga", "Ga", "Ga", "O", "O", "O", "O", "O", "O", "O", "O", "O", "O", "O", "O", "Ga", "Ga", "Ga", "Ga", "Ga", "Ga", "O", "O", "O", "O", "O", "O", "Ga", "Ga", "Ga", "Ga", "Ga", "Ga", "O", "O", "O", "O", "O", "O", "O", "O", "O", "O", "O", "Ga", "O", "Ga", "Ga", "Ga", "Ga", "Ga", "O", "O", "O", "O", "O", "O", "Ga", "Ga", "Ga", "Ga", "O", "O", "O", "O", "O", "Ta", "O", "Ta", "Ta", "Ga", "Ga", "Pd", "Pd", "Pd", "Pd", "Pd", "Pd", "Pd", "Pd", "Ta", "Ta", "Ta", "Ta", "Pd", "Pd", "Pd", "Pd", "Pd", "Pd", "Pd", "Pd", "Ta", "Ta", "Ta", "Ta", "Pd", "Pd", "Pd", "Pd", "Pd", "Pd", "Pd", "Pd", "Ta", "Ta", "Ta", "Ta"], "cartesian_positions_angstrom": [[-1.456, 7.066, -16.546], [0.252, 1.053, -16.403], [-2.242, 9.925, -16.373], [-1.189, 4.302, -15.867], [1.229, 3.476, -15.645], [-0.157, 8.771, -15.198], [0.741, 6.229, -15.18], [-3.434, 5.745, -15.22], [-2.883, 8.106, -14.738], [-0.284, 1.626, -14.138], [-1.56, 4.638, -13.186], [1.516, 4.455, -13.223], [-4.548, 4.477, -13.162], [-3.048, 11.533, -12.975], [0.036, 5.676, -12.884], [-0.073, 3.063, -12.845], [-3.023, 8.899, -12.851], [-2.974, 3.182, -12.859], [-3.067, 5.753, -12.807], [1.522, 4.234, -11.091], [-1.498, 4.276, -11.065], [-1.532, 10.054, -11.059], [-1.516, 1.604, -10.933], [-4.573, 7.417, -10.924], [-1.509, 7.425, -10.926], [0.013, 8.577, -10.841], [-0.012, 2.784, -10.814], [-3.044, 8.554, -10.807], [1.519, 5.802, -10.024], [-1.512, 5.827, -9.992], [-4.559, 5.816, -10.002], [-3.039, 5.829, -9.001], [-0.007, 0.0, -9.005], [0.012, 5.817, -8.999], [-3.034, 2.941, -8.93], [-0.0, 2.939, -8.914], [-3.041, 8.743, -8.912], [-1.513, 8.737, -7.858], [-1.522, 2.927, -7.853], [1.517, 2.929, -7.845], [-3.038, 5.741, -7.029], [-3.039, 11.547, -7.031], [0.002, 5.74, -7.028], [-4.555, 4.535, -6.995], [-1.519, 4.536, -6.993], [1.52, 4.534, -6.98], [-1.515, 7.146, -6.911], [-4.558, 7.143, -6.908], [1.52, 7.145, -6.907], [-3.037, 5.963, -5.066], [0.001, 0.154, -5.066], [-0.001, 5.963, -5.065], [-3.038, 8.578, -4.931], [0.0, 2.77, -4.931], [0.0, 8.578, -4.931], [-1.519, 7.369, -4.864], [-4.557, 7.369, -4.864], [-1.519, 1.561, -4.864], [-3.038, 4.38, -4.054], [-3.038, 10.188, -4.054], [0.0, 4.38, -4.054], [-1.519, 4.423, -3.02], [-4.557, 4.423, -3.02], [1.519, 4.423, -3.02], [-1.519, 7.234, -2.931], [-4.557, 7.234, -2.931], [1.519, 7.234, -2.931], [0.0, 7.276, -1.897], [-3.038, 7.276, -1.897], [0.0, 1.469, -1.897], [-1.519, 4.288, -1.087], [-1.519, 10.096, -1.087], [1.519, 4.288, -1.087], [0.0, 3.079, -1.02], [-3.038, 3.079, -1.02], [-3.038, 8.886, -1.02], [0.0, 5.69, -0.913], [-3.038, 5.69, -0.913], [-3.038, 11.498, -0.913], [-1.519, 4.504, 0.913], [-4.557, 4.504, 0.913], [1.519, 4.504, 0.913], [-1.519, 7.116, 1.02], [-4.557, 7.116, 1.02], [1.519, 7.116, 1.02], [0.0, 5.907, 1.087], [-3.038, 5.907, 1.087], [0.0, 0.099, 1.087], [-1.519, 2.918, 1.897], [-1.519, 8.726, 1.897], [1.519, 2.918, 1.897], [0.0, 2.961, 2.931], [-3.038, 2.961, 2.931], [-3.038, 8.769, 2.931], [0.0, 5.772, 3.02], [-3.038, 5.772, 3.02], [-3.038, 11.58, 3.02], [1.519, 5.814, 4.054], [-1.519, 5.814, 4.054], [-4.557, 5.814, 4.054], [0.0, 2.826, 4.864], [0.0, 8.634, 4.864], [-3.038, 8.634, 4.864], [-4.557, 7.424, 4.931], [-1.519, 1.616, 4.931], [-1.519, 7.424, 4.931], [1.526, 4.228, 5.07], [-1.545, 4.258, 5.099], [-1.5, 10.03, 5.088], [0.006, 3.086, 6.844], [-3.045, 8.811, 6.986], [-3.042, 3.041, 6.967], [-3.027, 11.394, 6.892], [-3.075, 5.688, 7.147], [-1.535, 4.512, 7.028], [0.023, 5.676, 7.114], [1.522, 4.425, 7.04], [-4.551, 4.397, 7.061], [0.024, 1.429, 7.585], [0.035, 7.294, 7.998], [-3.075, 7.286, 8.062], [-1.345, 1.443, 8.87], [-4.753, 7.263, 8.971], [-1.525, 4.333, 8.951], [1.537, 4.219, 9.022], [-1.572, 10.205, 9.06], [-1.493, 7.319, 9.103], [-0.017, 4.374, 9.96], [-3.036, 4.474, 9.958], [-3.059, 9.968, 10.1], [-0.085, 1.434, 10.301], [0.129, 5.878, 10.995], [-0.003, 8.752, 11.01], [-2.869, 8.537, 11.211], [-2.679, 5.798, 11.176], [2.853, 5.649, 11.222], [-1.305, 7.259, 11.29], [-0.275, 3.019, 11.204], [1.346, 5.946, 12.687], [-1.928, 2.777, 12.719], [-3.452, 8.623, 13.237], [-2.838, 5.551, 13.21], [-2.149, 10.718, 13.874], [-1.24, 7.576, 13.892], [0.275, 1.897, 13.913], [-0.587, 4.778, 14.021], [-2.911, 3.83, 15.108], [1.678, 4.098, 15.154], [1.003, 6.91, 15.2], [-3.6, 6.855, 15.183], [0.186, 0.233, 16.299], [-0.61, 3.154, 16.31], [-1.345, 6.035, 16.342], [-2.13, 8.918, 16.268], [0.873, 5.224, 17.491], [0.095, 8.162, 17.508], [-3.667, 5.189, 17.44], [-4.455, 8.123, 17.422], [-1.422, 4.392, 18.671], [-2.197, 7.293, 18.651], [-2.928, 10.148, 18.581], [-0.662, 1.45, 18.599], [-4.506, 6.444, 19.78], [0.817, 3.506, 19.764], [0.035, 6.452, 19.784], [-0.727, 9.406, 19.845], [2.309, 5.57, 20.895], [-1.521, 2.675, 20.914], [-2.301, 5.64, 21.009], [-3.016, 8.589, 20.971], [0.0, 4.744, 22.083], [-0.764, 7.66, 22.128], [-4.591, 4.905, 22.364], [0.744, 1.856, 22.109], [-3.104, 7.0, 23.26], [-3.798, 9.766, 23.293], [1.462, 6.749, 23.18], [-2.318, 3.91, 23.176]]}, "structure_relaxed_in_r2scan": {"lattice_angstrom": [[3.038, 5.808, 0.0], [-6.077, 5.808, 0.0], [1.319, -3.933, 40.94]], "species": ["Pd", "Pd", "Pd", "Pd", "Pd", "Ga", "Pd", "Pd", "Ga", "Ga", "Ta", "Ta", "Ta", "O", "O", "O", "O", "O", "O", "O", "O", "O", "O", "O", "O", "Ga", "Ga", "Ga", "Ga", "Ga", "Ga", "O", "O", "O", "O", "O", "O", "Ga", "Ga", "Ga", "Ga", "Ga", "Ga", "O", "O", "O", "O", "O", "O", "O", "O", "O", "O", "O", "O", "Ga", "Ga", "Ga", "Ga", "Ga", "Ga", "O", "O", "O", "O", "O", "O", "Ga", "Ga", "Ga", "Ga", "Ga", "Ga", "O", "O", "O", "O", "O", "O", "O", "O", "O", "O", "O", "O", "Ga", "Ga", "Ga", "Ga", "Ga", "Ga", "O", "O", "O", "O", "O", "O", "Ga", "Ga", "Ga", "Ga", "Ga", "Ga", "O", "O", "O", "O", "O", "O", "O", "O", "O", "O", "O", "Ga", "O", "Ga", "Ga", "Ga", "Ga", "Ga", "O", "O", "O", "O", "O", "O", "Ga", "Ga", "Ga", "Ga", "O", "O", "O", "O", "O", "Ta", "O", "Ta", "Ta", "Ga", "Ga", "Pd", "Pd", "Pd", "Pd", "Pd", "Pd", "Pd", "Pd", "Ta", "Ta", "Ta", "Ta", "Pd", "Pd", "Pd", "Pd", "Pd", "Pd", "Pd", "Pd", "Ta", "Ta", "Ta", "Ta", "Pd", "Pd", "Pd", "Pd", "Pd", "Pd", "Pd", "Pd", "Ta", "Ta", "Ta", "Ta"], "cartesian_positions_angstrom": [[-1.445, 7.035, -16.586], [0.395, 0.993, -16.366], [-2.226, 9.904, -16.553], [-1.112, 4.383, -15.772], [1.313, 3.503, -15.662], [-0.238, 8.876, -15.289], [0.785, 6.328, -15.125], [-3.415, 5.727, -15.166], [-2.812, 8.126, -14.773], [-0.528, 2.189, -14.499], [-1.562, 4.687, -13.13], [1.496, 4.478, -13.234], [-4.548, 4.445, -13.161], [-3.045, 11.399, -12.986], [0.038, 5.717, -12.823], [-0.097, 3.102, -12.778], [-3.044, 8.844, -12.845], [-2.944, 3.199, -12.756], [-3.104, 5.768, -12.766], [1.522, 4.214, -11.038], [-1.492, 4.282, -10.974], [-1.545, 10.038, -11.017], [-1.517, 1.601, -10.848], [-4.578, 7.413, -10.86], [-1.512, 7.425, -10.863], [0.018, 8.582, -10.837], [-0.015, 2.782, -10.825], [-3.052, 8.562, -10.836], [1.517, 5.782, -10.009], [-1.514, 5.832, -9.955], [-4.564, 5.8, -10.0], [-3.051, 5.817, -8.955], [-0.006, -0.018, -8.965], [0.016, 5.816, -8.947], [-3.039, 2.937, -8.891], [0.001, 2.931, -8.88], [-3.042, 8.731, -8.889], [-1.521, 8.736, -7.856], [-1.522, 2.925, -7.852], [1.52, 2.925, -7.848], [-3.042, 5.73, -7.025], [-3.04, 11.537, -7.03], [0.003, 5.727, -7.022], [-4.56, 4.521, -6.936], [-1.521, 4.524, -6.94], [1.521, 4.518, -6.928], [-1.519, 7.144, -6.871], [-4.56, 7.14, -6.867], [1.52, 7.143, -6.867], [-3.038, 5.97, -5.029], [-0.0, 0.162, -5.028], [-0.002, 5.97, -5.028], [-3.038, 8.578, -4.931], [0.0, 2.77, -4.931], [0.0, 8.578, -4.931], [-1.519, 7.369, -4.864], [-4.557, 7.369, -4.864], [-1.519, 1.561, -4.864], [-3.038, 4.38, -4.054], [-3.038, 10.188, -4.054], [0.0, 4.38, -4.054], [-1.519, 4.423, -3.02], [-4.557, 4.423, -3.02], [1.519, 4.423, -3.02], [-1.519, 7.234, -2.931], [-4.557, 7.234, -2.931], [1.519, 7.234, -2.931], [0.0, 7.276, -1.897], [-3.038, 7.276, -1.897], [0.0, 1.469, -1.897], [-1.519, 4.288, -1.087], [-1.519, 10.096, -1.087], [1.519, 4.288, -1.087], [0.0, 3.079, -1.02], [-3.038, 3.079, -1.02], [-3.038, 8.886, -1.02], [0.0, 5.69, -0.913], [-3.038, 5.69, -0.913], [-3.038, 11.498, -0.913], [-1.519, 4.504, 0.913], [-4.557, 4.504, 0.913], [1.519, 4.504, 0.913], [-1.519, 7.116, 1.02], [-4.557, 7.116, 1.02], [1.519, 7.116, 1.02], [0.0, 5.907, 1.087], [-3.038, 5.907, 1.087], [0.0, 0.099, 1.087], [-1.519, 2.918, 1.897], [-1.519, 8.726, 1.897], [1.519, 2.918, 1.897], [0.0, 2.961, 2.931], [-3.038, 2.961, 2.931], [-3.038, 8.769, 2.931], [0.0, 5.772, 3.02], [-3.038, 5.772, 3.02], [-3.038, 11.58, 3.02], [1.519, 5.814, 4.054], [-1.519, 5.814, 4.054], [-4.557, 5.814, 4.054], [0.0, 2.826, 4.864], [0.0, 8.634, 4.864], [-3.038, 8.634, 4.864], [-4.557, 7.424, 4.931], [-1.519, 1.616, 4.931], [-1.519, 7.424, 4.931], [1.526, 4.22, 5.028], [-1.542, 4.248, 5.059], [-1.5, 10.021, 5.046], [0.009, 3.084, 6.805], [-3.048, 8.808, 6.936], [-3.033, 3.041, 6.913], [-3.024, 11.39, 6.84], [-3.075, 5.695, 7.066], [-1.53, 4.521, 7.024], [0.03, 5.686, 7.027], [1.522, 4.426, 7.04], [-4.544, 4.4, 7.057], [0.028, 1.421, 7.558], [0.032, 7.284, 7.971], [-3.069, 7.271, 8.045], [-1.344, 1.438, 8.81], [-4.753, 7.256, 8.919], [-1.506, 4.358, 8.926], [1.524, 4.239, 8.984], [-1.546, 10.197, 9.019], [-1.488, 7.296, 9.033], [-0.009, 4.418, 9.982], [-3.018, 4.424, 9.96], [-3.053, 9.974, 10.06], [-0.085, 1.432, 10.268], [0.144, 5.902, 11.04], [0.024, 8.691, 10.978], [-2.878, 8.518, 11.118], [-2.67, 5.749, 11.177], [2.834, 5.651, 11.164], [-1.354, 7.271, 11.298], [-0.299, 3.007, 11.149], [1.412, 5.927, 12.752], [-1.889, 2.762, 12.714], [-3.459, 8.559, 13.324], [-2.839, 5.512, 13.2], [-2.172, 10.681, 13.828], [-1.222, 7.513, 13.802], [0.252, 1.922, 13.952], [-0.58, 4.754, 14.026], [-2.92, 3.8, 15.076], [1.677, 4.109, 15.174], [0.977, 6.936, 15.245], [-3.603, 6.76, 15.152], [0.169, 0.176, 16.278], [-0.639, 3.208, 16.359], [-1.374, 6.06, 16.389], [-2.103, 8.86, 16.247], [0.845, 5.229, 17.511], [0.099, 8.195, 17.572], [-3.674, 5.168, 17.431], [-4.465, 8.078, 17.339], [-1.437, 4.463, 18.765], [-2.209, 7.334, 18.723], [-2.944, 10.121, 18.542], [-0.639, 1.41, 18.589], [-4.498, 6.428, 19.809], [0.842, 3.444, 19.715], [0.041, 6.477, 19.81], [-0.75, 9.486, 19.908], [2.326, 5.56, 20.884], [-1.523, 2.652, 20.879], [-2.324, 5.689, 21.102], [-3.003, 8.642, 21.022], [-0.002, 4.704, 22.019], [-0.74, 7.682, 22.148], [-4.624, 5.002, 22.541], [0.736, 1.917, 22.098], [-3.13, 7.128, 23.325], [-3.833, 9.811, 23.376], [1.507, 6.726, 23.204], [-2.346, 3.907, 23.18]]}}], "notes_on_the_results": {"notes": ["in cells 1 and 2 one or more of the contact's atoms have at least four O neighbours, as in their oxide, which the mixed layer's thickness can miss; the barrier is that of this reacted interface", "at electron barriers under 0.31 eV the Fermi level is inside r²SCAN's own conduction band, whose electrons may hold the barrier up", "in all of its cells the two crystals have mixed, so the interface isn't abrupt: the barrier there is that of the mixed layer found, and not of the contact's own crystal and face, and the interface energy includes the heat of that reaction, as far as this thin cell and short search let it go", "the search could add or remove atoms at the chemical potentials given, as if from a reservoir, and the interface energy includes what that gained; had the two crystals been their only source, with pure elements left over, the same cells would give 1.06 J/m², or less if those elements reacted in turn", "the valence edge is the highest level on the k-mesh, without spin–orbit coupling, so the gap and the hole barrier may be a little over this method's converged values"]}, "run_times": ["structure search with the learned potential PET-MAD, 6 runs (156 to 248 atoms): 765 to 1,261 s each on 16 vCPUs (AMD EPYC).", "r²SCAN relaxation, 2 runs (178 to 187 atoms): 203 to 358 s each on 16 vCPUs (AMD EPYC, Intel Xeon).", "r²SCAN single point (187 atoms): 819 s on 60 vCPUs (AMD EPYC).", "r²SCAN single point (178 atoms): 287 s on 16 vCPUs (AMD EPYC)."]}